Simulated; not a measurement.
{"material": "amorphous Ta₅₆Ti₃₇Nb₇ oxide", "nominal_atomic_percent": {"Nb": 2.11, "O": 69.83, "Ta": 16.89, "Ti": 11.16}, "how_its_cells_were_made": "The learned potential PET-MAD-S 1.6 cooled 6 melts of about 98 atoms (starting temperature 3600 to 4500 K) at 79 to 99 K/ps, with its pressure corrected to DFT's, to 45% of their starting temperature, and then to 300 K in a few ps. VASP, in r²SCAN+rVV10 without spin, then relaxed each glass's atoms and volume at 0 K. Springs kept the hot anions from pairing. So fast a quench leaves more disorder than a real glass has, and the composition may really crystallise or unmix.", "cell": "Number 6 of 6. One cell's values scatter about the glass's.", "atoms_in_the_cell": {"Nb": 2, "O": 67, "Ta": 16, "Ti": 11}, "structure": {"method": "A learned potential's quench, last relaxed in r²SCAN+rVV10 by our DFT code.", "cubic_cell_side_angstrom": 10.766, "positions_angstrom": {"Nb": [[4.03, 5.36, 3.76], [5.35, 2.19, 9.73]], "O": [[8.8, 1.61, 5.52], [7.02, 6.23, 10.06], [9.0, 6.72, 0.67], [7.32, 1.49, 10.34], [9.4, 4.37, 5.54], [5.76, 8.49, 6.42], [0.69, 9.63, 5.52], [10.26, 8.47, 2.63], [5.72, 5.46, 4.61], [10.54, 5.02, 1.64], [0.9, 5.93, 6.81], [9.66, 2.65, 2.89], [4.99, 3.2, 0.72], [0.88, 3.35, 6.07], [1.88, 1.46, 4.49], [2.61, 5.67, 5.02], [2.32, 7.35, 8.84], [0.9, 9.77, 8.46], [6.64, 1.04, 2.55], [6.84, 5.62, 7.06], [10.52, 6.41, 4.22], [9.63, 4.83, 9.55], [10.08, 0.24, 3.81], [4.04, 5.34, 7.5], [2.12, 2.79, 1.44], [1.27, 7.22, 0.55], [2.53, 0.8, 7.48], [10.21, 2.57, 0.33], [7.28, 3.41, 3.77], [0.36, 2.72, 8.42], [8.97, 0.43, 1.52], [1.24, 3.9, 3.55], [4.0, 3.48, 4.17], [3.09, 8.06, 6.22], [4.47, 9.77, 2.09], [5.05, 7.5, 8.71], [4.15, 5.66, 10.28], [8.22, 5.64, 3.11], [1.93, 0.74, 10.3], [5.26, 8.07, 0.51], [7.9, 9.18, 10.15], [8.03, 10.33, 6.7], [5.92, 0.94, 5.18], [3.84, 1.26, 2.55], [8.25, 7.74, 7.9], [1.57, 4.67, 10.34], [7.49, 7.98, 2.36], [3.6, 2.92, 9.46], [7.91, 6.84, 5.22], [4.22, 7.48, 3.68], [5.74, 6.08, 2.07], [3.33, 5.05, 2.07], [9.83, 0.74, 9.24], [5.94, 9.33, 3.96], [7.67, 3.88, 1.13], [8.6, 2.63, 7.85], [4.62, 0.64, 10.62], [3.64, 10.31, 4.94], [2.87, 9.13, 10.7], [10.52, 9.67, 0.22], [1.57, 10.65, 2.08], [6.1, 3.88, 9.11], [5.93, 1.32, 8.07], [6.73, 3.33, 6.18], [0.12, 0.92, 6.62], [10.37, 7.39, 9.44], [8.91, 8.91, 4.89]], "Ta": [[7.44, 5.68, 1.3], [7.03, 1.53, 6.54], [2.62, 6.52, 7.15], [9.04, 7.36, 3.63], [7.43, 4.79, 5.17], [0.64, 4.93, 5.11], [8.59, 0.16, 10.45], [3.21, 0.07, 0.94], [0.14, 5.81, 10.74], [5.59, 8.11, 2.35], [1.99, 0.16, 5.8], [7.6, 8.45, 6.36], [10.54, 10.22, 2.17], [3.35, 4.03, 0.29], [5.74, 5.6, 8.49], [1.02, 8.68, 9.96]], "Ti": [[4.45, 8.7, 5.14], [9.64, 3.02, 9.4], [8.45, 7.5, 9.75], [5.32, 0.36, 3.46], [0.2, 3.3, 1.83], [7.9, 2.48, 2.43], [1.11, 0.9, 8.71], [3.99, 7.52, 10.1], [9.73, 10.61, 5.51], [2.7, 2.59, 3.32], [10.02, 2.65, 6.59]]}}, "density": {"method": "The volume that VASP's r²SCAN+rVV10 gave after the learned potential's quench.", "known_error": "It was 4% from the measured density (root mean square) in 45 oxide glasses and dense films.", "g_per_cm3": 6.23}, "thermal_conductivity": {"method": "Calculated by the harmonic theory of Allen and Feldman, in r²SCAN+rVV10 without spin, by our plane-wave PAW DFT code. That relaxed the cell's atoms again at its volume, to 0.003 eV/Å, and found its force constants by perturbation theory, at 500 eV and Γ. They were interpolated to 4×4×4 wavevectors, with the long-ranged forces of the Born charges. A mode's diffusivity sums its couplings to the others by the heat flux, and we gave that sum's delta function a Gaussian's standard deviation of 1.2 meV, which is four spacings of the lower half of the modes. The modes have Bose–Einstein statistics, and the structure is frozen at every temperature. Anharmonicity, the long free paths of sound waves, any electrons' heat and a film's interfaces are left out.", "known_error": "It usually reads low, and it failed its check on films. For about 55 bulk oxide glasses at room temperature, it gave a median 0.8 of the measured value, and 0.65 to 1.1 for eight in ten. About a quarter of those were measured as diffusivities, which we multiplied by our own heat capacities. For 19 oxide and nitride films the median was 0.8 too, but that range was 0.5 to 1.6, and it predicted the changes between one laboratory's films no better than assuming none. In–Zn and In–Ga–Zn oxides read 0.45 to 0.75, and no oxide of Hf or Zr could be checked. Other temperatures are nearly unchecked, and the cold values can be much lower still, as Si₃N₄'s was at 100 K.", "at_300_k_w_per_m_k": 0.748, "along_x_y_and_z_at_300_k_w_per_m_k": [0.713, 0.769, 0.761], "by_temperature_w_per_m_k": {"100 K": 0.36, "150 K": 0.502, "200 K": 0.609, "250 K": 0.688, "300 K": 0.748, "400 K": 0.826, "500 K": 0.873, "600 K": 0.901}}, "dielectric_response": {"method": "Perturbation theory in r²SCAN+rVV10 by our DFT code, on a shifted 2×2×2 mesh, with the ions' part from the harmonic modes at Γ. One soft mode can dominate that part in a cell.", "known_error": "These weren't themselves checked against measurements. In 356 oxide cells both constants were a median 2% above those of a method in VASP, whose static constant erred by about 25% against measured oxides. That one was 1.6 to 1.8 times too high for five of nine films with much La or Zr, and only 0.4 to 0.6 of the four highest measured constants, those of Nb₂O₅, SrTa₂O₆, LaLuO₃ and a bismuth borate.", "electronic_dielectric_constant": 4.72, "static_dielectric_constant": 24.0, "mean_born_charges_e": {"Nb": 7.02, "O": -2.55, "Ta": 6.32, "Ti": 5.05}}, "run_times": ["r²SCAN+rVV10 relaxation, perturbation theory with a field and Allen–Feldman sums in our DFT code (96 atoms): 533 s on 16 vCPUs (AMD EPYC)."]}